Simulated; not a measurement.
{"formula": "La2Rh4IrB4", "space_group": "Fmmm", "property": "electric field gradients and quadrupole couplings", "method": {"name": "r²SCAN", "program": "dft", "known_error": "These runs use's own PAW data, which differ from the ground state's."}, "notes": ["The gradients are for atoms at rest. Vzz is the tensor's principal value of largest size. A coupling is the size of eQVzz/h, for the isotope's tabulated quadrupole moment Q (Stone, IAEA, INDC(NDS)-0833, 2021). A site's number counts its element's sites in the structure's order.", "Spin–orbit coupling is left out, which can move the gradients at and beside Ir. In our tests it moved some heavy elements' by next to nothing, and Bi's in Bi₂Se₃ by over half."], "caution": "Some of these results are doubtful; see the notes after them.", "values": {"sites": {"La": {"Vzz_1e21_V_per_m2": 20.2, "asymmetry": 0.99, "isotope": "139La", "quadrupole_coupling_size_MHz": 101, "highest_NQR_line_MHz": 19.3}, "Rh1": {"Vzz_1e21_V_per_m2": 5.08, "asymmetry": 0.21}, "Rh2": {"Vzz_1e21_V_per_m2": 6.07, "asymmetry": 0.23}, "Ir": {"Vzz_1e21_V_per_m2": 20.2, "asymmetry": 0.91, "Vzz_axis": "along a", "isotope": "191Ir", "quadrupole_coupling_size_MHz": 398, "highest_NQR_line_MHz": 225}, "B": {"Vzz_1e21_V_per_m2": 0.62, "asymmetry": 0.9, "isotope": "11B", "quadrupole_coupling_size_MHz": 0.607, "highest_NQR_line_MHz": 0.342}}}, "structure": {"cell": {"a": 5.524, "b": 10.036, "c": 11.33}, "sites": [["La", "8i", 0, 0, 0.3569], ["Rh", "8e", 0.25, 0.25, 0], ["Rh", "8f", 0.25, 0.25, 0.25], ["Ir", "4a", 0, 0, 0], ["B", "16m", 0, 0.1617, 0.1294]], "relaxed_in": "r²SCAN", "starting_structure": "a calculated one from the Open Quantum Materials Database"}, "ground_state": {"method": "r²SCAN", "program": "dft", "energy_above_hull_meV_per_atom": 0, "magnetic_order": "none"}, "notes_on_the_results": {"notes": ["By Löwdin's projections in the DFT code, Ir's d orbitals hold 7.80 electrons, and dxy + dx²−y² − (dxz + dyz)/2 − dz² is −0.29, with z along the axis of Vzz. These counts move charge from anions to cations, so they compare only between sites with like neighbours, and to about 0.03 electron. A positive imbalance makes Vzz more positive, but uneven p orbitals, which aren't counted, often outweigh it.", "The gradient at Ir is less sure than the known error says.", "At La, Rh1, Rh2 and B, a coarser mesh of k-points may change the gradient by up to a quarter, or by 0.04 × 10²¹ V/m² where it is small.", "Where the asymmetry is near 1, Vzz's sign and axis say little."]}, "run_times": {"this_property": ["r²SCAN single point with electric field gradients (11 atoms, 1,372 k-points): 67 s on 4 vCPUs (Intel Xeon).", "r²SCAN single point with electric field gradients on a coarser k-mesh as a check (11 atoms, 640 k-points): 26 s on 4 vCPUs (Intel Xeon).", "r²SCAN single point (11 atoms, 640 k-points): 15 s on 16 vCPUs (AMD EPYC).", "Together these used 10 vCPU-minutes."]}}